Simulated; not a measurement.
{"formula": "La3Co7C2", "space_group": "R-3m", "property": "magnetic ground state among collinear orders", "method": {"name": "r²SCAN", "program": "dft", "known_error": "On metals of V to Ni other than oxides and halides in our tests, it told rightly whether a magnet has a net moment or is an antiferromagnet in 82 of 96, made strong magnets' net moments 14% too large on average, and gave moments to 13 of 22 that have no magnetic order. Its competing phases and elements may have used any of our builds. Put on one zero, their energies agreed within 0.13 meV per atom in nine of ten, but about one magnetic run in fifty ended in another state."}, "notes": ["The moments are spins alone, and a site's is that within a sphere whose radius is about 0.4 of its atom's shortest bond.", "A label such as Co1 counts that element's sites, in the structure's order.", "r²SCAN puts the magnetic metals Cr, Fe and Co too low in energy beside many of their compounds, so one that has been made can seem unstable, most of all where that element is among its competing phases.", "Plain r²SCAN's moments in the antiferromagnetic metals that we tested were about right where the measured ones are large, but 1 to 2 μB too high where those are about 2 μB or less. Plain r²SCAN also gives moments, small or large, to many metals that have no magnetic order."], "caution": "Some of these results are doubtful; see the notes after them.", "values": {"magnetic_order": "antiferromagnetic", "kind_of_order_is_decided_in_this_method": true, "net_moment_μB_per_formula_unit": 0.0, "site_moments_μB": {"Co1": [1.3, -1.3], "Co2": [0.33, -0.33]}, "list_of_orders": [{"order": "the ground state's order (spins opposed in none of the Co1–Co1 pairs at 5.14 Å and all at 7.66 Å)", "energy_meV_per_magnetic_atom": -83}, {"order": "spins opposed in 2/3 of the Co1–Co1 pairs at 5.14 Å and 2/3 at 7.66 Å", "energy_meV_per_magnetic_atom": -39}, {"order": "spins opposed in 2/3 of the Co1–Co1 pairs at 5.14 Å and 1/3 at 7.66 Å", "energy_meV_per_magnetic_atom": -6.6}, {"order": "parallel spins on Co1", "energy_meV_per_magnetic_atom": 0}]}, "structure": {"cell": {"a": 5.151, "c": 21.217}, "sites": [["La", "3a", 0, 0, 0], ["La", "6c", 0, 0, 0.1444], ["Co", "3b", 0, 0, 0.5], ["Co", "18h", 0.1611, 0.8389, 0.394], ["C", "6c", 0, 0, 0.3295]], "relaxed_in": "r²SCAN", "starting_structure": "a calculated one, made by putting other elements into a structure from the Materials Project or the Crystallography Open Database and relaxing it with the learned potential PET-OMat"}, "ground_state": {"method": "r²SCAN", "program": "dft", "energy_above_hull_meV_per_atom": 151}, "notes_on_the_results": {"notes": ["By their coarse meshes of k-points, the list's energies can be several meV off.", "Spins are parallel out to 5.15 Å, and opposed in all of the Co1–Co1 pairs at 7.67 Å and in none at 8.92 Å. That leaves out the Co atoms with smaller moments. The spins form alternating (001) layers, 7.1 Å apart.", "This is the lowest state found from five collinear starts. The list's distances and energies, per magnetic atom, are from rougher runs with fewer k-points, on the structure relaxed from parallel spins. With the two compared states relaxed and with the full k-points, this state lies 87 meV per magnetic atom below the state whose large Co spins are parallel. The list leaves out the state without moments, which lies at +40. The atoms that count as magnetic here are 1/7 of the Co."]}}